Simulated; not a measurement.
{"formula": "Mn2FeIr", "space_group": "I-4m2", "property": "plasma frequency and Fermi velocity", "method": {"name": "r²SCAN", "program": "The DFT code and BoltzTraP2 26.3.1", "known_error": "In our tests on 28 metals, its plasma frequencies missed the measured ones by 13% in the median and were mostly too high, most of all in the magnets Fe and FeSn, at 1.7 and 2.6 times the measured."}, "notes": ["BoltzTraP2 interpolated the bands from 330 irreducible k-points. The sums over the Fermi surface are at 300 K, without spin–orbit coupling. The plasma frequency is Drude's, unscreened. All electrons are taken to have one mean free path λ, which isn't calculated. Correlations that make electrons heavier are left out.", "These are the figures of the magnetic order that is given, and can change much with that order.", "The remaining notes are on the crystal's structure and ground state.", "r²SCAN puts the magnetic metals Cr, Fe and Co too low in energy beside many of their compounds, so one that has been made can seem unstable, most of all where that element is among its competing phases.", "r²SCAN can give a metal moments that are too large, or that the real one lacks, and can choose the wrong order.", "r²SCAN's large moments on Mn made several metals' volumes over 5% too large in our tests."], "values": {"plasma_frequency_eV": 3.95, "rms_fermi_velocity_1e5_m_per_s": 4.48, "resistivity_times_mean_free_path_1e-16_ohm_m2": 15.7, "lowest_plasma_frequency_eV": 3.55, "highest_plasma_frequency_eV": 4.65, "resistivity_times_mean_free_path_along_best_axis_1e-16_ohm_m2": 11.8, "resistivity_times_mean_free_path_along_worst_axis_1e-16_ohm_m2": 18.8, "spin_polarisation_of_current_percent": 43}, "structure": {"cell": {"a": 3.821, "c": 7.379}, "sites": [["Mn", "2a", 0, 0, 0], ["Mn", "2c", 0, 0.5, 0.25], ["Fe", "2b", 0, 0, 0.5], ["Ir", "2d", 0, 0.5, 0.75]], "relaxed_in": "r²SCAN", "starting_structure": "a calculated one from the Alexandria database"}, "ground_state": {"method": "r²SCAN", "program": "dft", "energy_above_hull_meV_per_atom": 61, "magnetic_order": "ferrimagnetic"}, "notes_on_the_results": {"notes": ["The plasma frequency is 3.55 eV in the ab plane and 4.65 along c, with a root mean square of 3.95.", "The resistivity times λ is 18.8 × 10⁻¹⁶ Ω m² in the ab plane and 11.8 along c, with a harmonic mean of 15.7.", "The mean plasma frequency is 3.34 eV for the majority spin and 2.11 eV for the minority spin, which add in squares. In these sums the two spins have 0.17 and 0.23 states per eV and atom, with root-mean-square velocities of 5.74 and 3.19 × 10⁵ m/s. With one relaxation time, the current's spin polarisation is 43%, in favour of the majority spin."]}, "run_times": {"this_property": ["r²SCAN single point with band energies, 3 runs (4 atoms, 3,888 k-points, spin-polarised): from 14 s (bands at 163 k-points) to 18 s (bands at 320 k-points) on 16 vCPUs (AMD EPYC), summing to 49 s.", "BoltzTraP2, band interpolation and Boltzmann transport, 2 runs (4 atoms, 8 bands): 9 s (163 irreducible k-points) and 9 s (330 irreducible k-points) on 4 vCPUs (AMD EPYC).", "Together these used 14 vCPU-minutes."]}}